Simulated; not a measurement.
{"formula": "Tl2WBr6", "space_group": "I4/m", "property": "orbital make-up of the electronic states", "method": {"name": "r²SCAN+U+rVV10 (U = 3 eV on W), with Löwdin's projections of the states", "program": "our DFT code", "known_error": "In our tests on eleven compounds of Cr to Ni, VASP's U, which acts on other orbitals than our DFT code's, gave the d states 1 to 9 points more of the valence edge, in one made the lowest empty state another band's, and moved the d states' centre up by up to 0.4 eV and the anion's p down by up to 0.6 in the five where those were compared, while another choice of orbitals often changes a share by 10 to 60% of itself."}, "notes": ["Our DFT code projects the states on free atoms' orbitals, made orthogonal by Löwdin's method, and our own script averages over energy, so counts and shares are approximate.", "A shell's centre is the mean energy of the middle 80% of its filled states, over all its element's atoms, and its marks are the means around their 10% and 90% points. Its count includes its share of the bonds, so a formally empty shell has one too.", "Energies are from the valence-band top, and states are counted down to −17 eV. A shell may have gaps between its marks, so its centre is a mean and needn't be a level. Weight in a distant band can pull a mark far out, and the centre too.", "The U lowers the filled states of the shell that it acts on and raises the empty ones, so these figures depend on its size.", "The shares of the highest filled and the lowest empty state are means over any states that are degenerate with them. Those within 0.3 eV can differ, since a flatter band nearby can outweigh that state.", "The rest of the states lies in shells that aren't named, such as most elements' outer s, or in no orbital, as between the atoms. Most metals' empty p shells aren't projected on, so their neighbours' counts and shares take in part of that weight.", "These states are calculated without spin–orbit coupling, which would split Br 4p, Tl 6p and W 5d.", "The remaining notes are on the crystal's structure and ground state.", "The magnetic orders were compared without spin–orbit coupling, which is strong on W, and can change which is lowest.", "r²SCAN+U+rVV10 can choose the wrong magnetic order, or give one to a crystal that really has none."], "caution": "The crystal's structure or ground state is in some doubt; see the notes after the results.", "values": {"filled_shells": {"Tl 6s": {"electrons_per_atom": 2.0, "centre_eV": -3.7, "lower_mark_eV": -5.1, "upper_mark_eV": -0.9}, "Tl 6p": {"electrons_per_atom": 0.8, "centre_eV": null, "lower_mark_eV": null, "upper_mark_eV": -1.0}, "W 5d": {"electrons_per_atom": 4.3, "centre_eV": null, "lower_mark_eV": null, "upper_mark_eV": -0.4}, "Br 4p": {"electrons_per_atom": 5.3, "centre_eV": -2.17, "lower_mark_eV": -4.3, "upper_mark_eV": -0.8}}, "shares_within_0.3_eV_of_the_valence_band_top_percent": {"Br 4p": 57, "W 5d": 31, "Tl 6s": 8, "Tl 6p": 3, "the rest": 1}, "shares_within_0.3_eV_of_the_conduction_band_bottom_percent": {"W 5d": 71, "Br 4p": 25, "Tl 6p": 2, "the rest": 2}, "shares_of_the_highest_filled_state_percent": {"Br 4p": 58, "W 5d": 31, "Tl 6s": 10, "Tl 6p": 1, "the rest": 1}, "shares_of_the_lowest_empty_state_percent": {"W 5d": 76, "Br 4p": 18, "Tl 6p": 4, "the rest": 2}}, "structure": {"cell": {"a": 7.025, "c": 11.092}, "sites": [["Tl", "4d", 0, 0.5, 0.25], ["W", "2a", 0, 0, 0], ["Br", "4e", 0, 0, 0.2341], ["Br", "8h", 0.1999, 0.2994, 0]], "relaxed_in": "r²SCAN+U+rVV10 (U = 3 eV on W)", "starting_structure": "a calculated one, made by putting other elements into a structure from the Materials Project or the Crystallography Open Database and relaxing it with the learned potential PET-OMat"}, "ground_state": {"method": "r²SCAN+U+rVV10", "program": "our DFT code", "energy_above_hull_meV_per_atom": 0, "magnetic_order": "antiferromagnetic"}, "notes_on_the_results": {"notes": ["Part of Tl 6p lies far down, among the s bands, which pull its lower mark down to −14.7 eV, and can pull its centre too, which comes out at −4.70 eV, so neither is given as a value.", "Part of W 5d lies far down, among the s bands, which pull its lower mark down to −7.3 eV, and can pull its centre too, which comes out at −3.21 eV, so neither is given as a value.", "The remaining notes are on the crystal's structure and ground state.", "The electrons with a U may settle in several states, and this is the lowest that a search found in this cell.", "The gap in r²SCAN+U+rVV10 may be too narrow, but a U on Mo or W can also open a gap in a crystal that is really a metal."]}, "run_times": {"this_property": ["Our DFT code, r²SCAN+U+rVV10 single point with density of states (18 atoms, 48 k-points, 384-point k-mesh for the density of states, spin-polarised): 97 s on 16 vCPUs (Intel Xeon)."]}}